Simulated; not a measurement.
{"conductor": "Ru (hcp)", "boundary": "(11-23)[1-100] symmetric tilt boundary", "disorientation_deg": 87, "guest": "W", "series": ["The resistance that guests add to the (11-23)[1-100] symmetric tilt boundary of Ru (hcp)", "The resistance that W adds to conductors' grain boundaries"], "method": "Landauer transmission at zero bias between two semi-infinite perfect crystals, from plane-wave PAW DFT in our DFT code, in r²SCAN, PBEsol and LAK (the meta-GGA of Lebeda, Aschebrock and Kümmel), all on one structure. The junction's potential comes from a slab of 101 atoms, with about 15 Å or more of each crystal, k-points that span 38 Å or more, a Gaussian smearing of 0.1 eV and no search for lower electronic states. Each crystal's potential comes from a bulk run of its own. The plane waves fade out smoothly around 450 eV in r²SCAN, 360 eV in PBEsol and 570 eV in LAK. The conductance per area, G, is averaged over the electrons' energies at 300 K, with the atoms at rest, and is summed over 521 inequivalent k-points in r²SCAN, which the program refined. With G₁ and G₂ the perfect crystals' ballistic conductances, the specific resistance is 1/G − (1/G₁ + 1/G₂)/2, a formula that takes the arriving electrons' directions to be randomised. 1 fΩ m² is 10⁻¹⁵ Ω m². Those sizes and methods are of the cell with 3.63 guests per nm². The clean boundary has the same cutoffs, in its own repeat.", "structure_found_by": "The clean boundary is flat, ordered and at 0 K. 1,621 trials on interatomic potentials, ranked by the learned potential PET-MAD, proposed its forms. r²SCAN relaxed the best in a periodic bicrystal, whose boundaries are about 13 Å apart, and this is the lowest that ended soundly, or the simplest that ties with it. It was then set between two perfect crystals at r²SCAN's lattice, which were held at the offset of that bicrystal's grains, and r²SCAN relaxed the 19 Å between them again, in a slab with about 7 Å or more of each. At 1.21 guests per nm², a learned potential proposed the guest's sites, r²SCAN relaxed 6 of them, and the lowest sound one was taken. Each denser cell starts from that site in a smaller repeat, with no new search, so it needn't be the lowest form at its coverage, and whether it would form wasn't calculated. Every cell was relaxed as a bicrystal with guests at one of its two boundaries, whose grains could part and slide, and then between perfect crystals as the clean one was. The guests are an ordered array, and not a random one. The dilute guest had no moment over 0.1 μB, so no cell has spin.", "tests": "On 15 ordered grain boundaries in 11 conductors, 25 Å of each crystal in the slab changed the resistance by at most 0.5%. Relaxing a region about 10 Å thicker around each of those boundaries changed its resistance by at most 2%. As a second code, SIESTA with TBtrans repeated 200 of our smaller ordered boundaries in PBEsol, on the same structures and by the same formula. Of those, 95 had a guest, and 183 were drawn at random. It gave no result on 2 more. Our DFT code's whole resistance differed from SIESTA's by a median 1.3%, and by at most 20%. In seven null tests, in which the guest was the host's own atom in a shaken supercell, the resistance came within 1.5% of the clean boundary's, and our margin for a real change is twice that. Without the refined run, what the guests add in the main method moved by a median 0.2% of the clean boundary's resistance, and by at most 3%, in 51 cells of 19 cases. A null test at copper's coherent twin was then 3.6% off, so without that run the margin is 7% at a boundary that reflects under a tenth.", "lab_check": "We found no usable measurement of what a known amount of an impurity adds to a boundary's resistance. On elemental metals' clean boundaries this method missed its lab check, as in earlier studies, since real polycrystals resisted up to several times as much.", "the_dilute_site": {"about": "In r²SCAN, PBEsol and RPBE, on r²SCAN's structures, scaled to each method's lattice, at a fixed length and at 0 K. A negative energy favours the boundary over the guest's lowest site in the bulk. In 20 tests, twice the area moved such an energy by about 0.04 eV on average (3 to 6% of the mean size), and by 0.2 eV at most. The lab check above isn't of these energies.", "sort": "in place of Ru", "distance_from_the_boundary's_plane_A": 0.0, "segregation_energy_eV": {"r²SCAN": -0.3, "PBEsol": -0.37, "RPBE": -0.27}}, "by_coverage": [{"guests_per_nm2": 1.21, "guests'_spacing_along_their_rows_and_between_those_A": [9.2, 9.0], "doubts": ["Some of these results are doubtful; see the notes after them."], "results": {"r²SCAN": {"specific_resistance_fOhm_m2": 0.645, "conductance_per_fOhm_m2": 0.8205, "perfect_crystal's_ballistic_conductance_per_fOhm_m2": 1.74, "percent_of_channels_reflected": 52.9, "program's_estimate_of_the_k_sum's_error_in_the_conductance_percent": 0.8}, "PBEsol": {"specific_resistance_fOhm_m2": 0.645, "conductance_per_fOhm_m2": 0.8176, "perfect_crystal's_ballistic_conductance_per_fOhm_m2": 1.73, "percent_of_channels_reflected": 52.7, "program's_estimate_of_the_k_sum's_error_in_the_conductance_percent": 0.7}, "LAK": {"specific_resistance_fOhm_m2": 0.651, "conductance_per_fOhm_m2": 0.8176, "perfect_crystal's_ballistic_conductance_per_fOhm_m2": 1.75, "percent_of_channels_reflected": 53.2, "program's_estimate_of_the_k_sum's_error_in_the_conductance_percent": 0.7}}, "clean_boundary's_specific_resistance_fOhm_m2": {"r²SCAN": 0.649, "PBEsol": 0.648, "LAK": 0.657}, "added_resistance_fOhm_m2": {"r²SCAN": -0.005, "PBEsol": -0.003, "LAK": -0.006}, "added_as_percent_of_the_clean": {"r²SCAN": -1, "PBEsol": 0, "LAK": -1}, "agreement": "The change is within our margin of 3% in every method.", "in_r²SCAN": {"guest's_neighbours_within_1.25_times_its_shortest_bonds_A": {"Ru": [2.65, 2.65, 2.7, 2.7, 2.77, 2.77, 2.81, 2.81, 2.84, 2.84, 2.93, 2.93]}, "widening_over_the_clean_boundary_A": 0.01, "grains'_slide_from_the_start_A": 0.02, "largest_change_in_a_distance_under_3.5_A_from_the_start_A": 0.01, "guest's_Bader_charge_e": 0.86}, "notes_on_the_results": {"doubts": ["In r²SCAN and PBEsol and LAK this cell or the clean one lacks the second, refined self-consistent run, so their difference is less sure.", "In the transmission's longer slab r²SCAN leaves a force of 0.12 eV/Å on a relaxed atom."]}}, {"guests_per_nm2": 3.63, "guests'_spacing_along_their_rows_and_between_those_A": [4.7, 5.9], "doubts": ["Some of these results are doubtful; see the notes after them."], "results": {"r²SCAN": {"specific_resistance_fOhm_m2": 0.673, "conductance_per_fOhm_m2": 0.8016, "perfect_crystal's_ballistic_conductance_per_fOhm_m2": 1.74, "percent_of_channels_reflected": 54.0, "program's_estimate_of_the_k_sum's_error_in_the_conductance_percent": 0.8}, "PBEsol": {"specific_resistance_fOhm_m2": 0.671, "conductance_per_fOhm_m2": 0.8011, "perfect_crystal's_ballistic_conductance_per_fOhm_m2": 1.73, "percent_of_channels_reflected": 53.7, "program's_estimate_of_the_k_sum's_error_in_the_conductance_percent": 0.8}, "LAK": {"specific_resistance_fOhm_m2": 0.682, "conductance_per_fOhm_m2": 0.7967, "perfect_crystal's_ballistic_conductance_per_fOhm_m2": 1.75, "percent_of_channels_reflected": 54.4, "program's_estimate_of_the_k_sum's_error_in_the_conductance_percent": 0.8}}, "clean_boundary's_specific_resistance_fOhm_m2": {"r²SCAN": 0.649, "PBEsol": 0.648, "LAK": 0.657}, "added_resistance_fOhm_m2": {"r²SCAN": 0.024, "PBEsol": 0.023, "LAK": 0.026}, "added_as_percent_of_the_clean": {"r²SCAN": 4, "PBEsol": 4, "LAK": 4}, "agreement": "All 3 methods with a value have it raise the resistance, by 4%.", "in_r²SCAN": {"guest's_neighbours_within_1.25_times_its_shortest_bonds_A": {"Ru": [2.64, 2.64, 2.66, 2.66, 2.77, 2.77, 2.83, 2.83, 2.86, 2.86, 2.95, 2.95]}, "widening_over_the_clean_boundary_A": 0.04, "grains'_slide_from_the_start_A": 0.1, "largest_change_in_a_distance_under_3.5_A_from_the_start_A": 0.05, "guest's_Bader_charge_e": 0.86}, "notes_on_the_results": {"doubts": ["In r²SCAN and PBEsol and LAK this cell or the clean one lacks the second, refined self-consistent run, so their difference is less sure.", "In the transmission's longer slab r²SCAN leaves a force of 0.13 eV/Å on a relaxed atom."]}}], "the_boundary": {"about": "In r²SCAN, for the clean boundary in the periodic bicrystal. A bond joins atoms within 3.24 Å. An atom is disturbed if its neighbours lie, as a root mean square, over a tenth of the shortest bond from their places in either grain.", "lattice_constants_A": [2.704, 2.704, 4.262], "energy_J_m2": 1.886, "excess_volume_A3_per_A2": 0.29, "repeat's_area_A2": 27.6, "the_boundary's_plane_is": "no mirror or glide plane", "disturbed_atoms_per_nm2": 32.7, "net_bonds_missing_per_nm2": 7.3, "shortest_distances_A": {"bicrystal": {"Ru–Ru": 2.43}, "bulk": {"Ru–Ru": 2.64}}}, "structure_at_3.63_guests_per_nm2": {"guest's_place_among_the_atoms_between_counted_from_0": 19, "repeat_in_the_plane_A": [[4.6836, 0.0, 0.0], [-2.3418, 5.8839, 0.0]], "lower_crystal": {"fills_the_heights_below_A": 3.328, "vectors_A": [[4.6836, 0.0, 0.0], [2.3418, 5.8839, 0.0], [2.3418, 0.9321, 0.9794]], "atoms_A": [["Ru", 2.167, 1.544, 5.042], ["Ru", 3.728, 0.0, 6.511]]}, "atoms_between_A": [["Ru", -0.954, 3.085, 3.579], ["Ru", -0.174, 0.614, 4.065], ["Ru", 1.386, 4.026, 4.555], ["Ru", 2.168, 1.553, 5.036], ["Ru", -0.953, 4.962, 5.526], ["Ru", -0.175, 2.488, 6.02], ["Ru", 3.726, 0.009, 6.51], ["Ru", 2.173, 3.413, 7.006], ["Ru", 1.389, 0.935, 7.488], ["Ru", -0.177, 4.344, 7.983], ["Ru", 3.727, 1.876, 8.477], ["Ru", 2.173, 5.281, 8.939], ["Ru", 1.384, 2.794, 9.424], ["Ru", 2.169, 0.33, 9.95], ["Ru", -0.964, 3.758, 10.477], ["Ru", -0.161, 1.286, 10.96], ["Ru", 1.387, 4.641, 11.352], ["Ru", 2.225, 2.162, 11.818], ["Ru", -1.091, 5.654, 12.444], ["W", 0.053, 3.104, 13.04], ["Ru", 1.198, 5.654, 13.637], ["Ru", 2.565, 2.162, 14.262], ["Ru", -1.28, 4.641, 14.728], ["Ru", 0.267, 1.286, 15.12], ["Ru", 1.071, 3.758, 15.603], ["Ru", 2.621, 0.33, 16.13], ["Ru", 3.406, 2.793, 16.657], ["Ru", -2.067, 5.281, 17.142], ["Ru", 1.063, 1.876, 17.604], ["Ru", 0.283, 4.345, 18.098], ["Ru", 3.401, 0.935, 18.592], ["Ru", 2.616, 3.413, 19.074], ["Ru", 1.064, 0.01, 19.571], ["Ru", 0.281, 2.488, 20.06], ["Ru", 1.059, 4.962, 20.555], ["Ru", 2.622, 1.553, 21.045], ["Ru", -1.28, 4.026, 21.526], ["Ru", 0.281, 0.614, 22.015], ["Ru", 1.06, 3.085, 22.502]], "upper_crystal": {"fills_the_heights_above_A": 22.752, "vectors_A": [[-4.6836, 0.0, 0.0], [-2.3418, -5.8839, 0.0], [-2.3418, -0.9321, 0.9794]], "atoms_A": [["Ru", 2.623, -1.544, 18.1], ["Ru", 1.062, 0.0, 19.569]]}}, "run_times": ["r²SCAN relaxation between two leads, in our DFT code (67 atoms): 12 s on one H200.", "r²SCAN relaxation of a bicrystal and its third vector, in our DFT code, 2 runs (156 atoms): 115 to 291 s each on 32 vCPUs (Intel Xeon).", "r²SCAN relaxation between two leads, in our DFT code, 2 runs (67 to 201 atoms): 89 to 490 s each on 32 vCPUs (AMD EPYC, Intel Xeon).", "r²SCAN transmission in our DFT code (303 atoms): 514 s on one H100.", "PBEsol transmission in our DFT code (303 atoms): 451 s on one H100.", "LAK transmission in our DFT code (303 atoms): 641 s on one H100.", "r²SCAN transmission in our DFT code, 2 runs (101 atoms): 678 to 1,116 s each on 32 vCPUs (AMD EPYC).", "PBEsol transmission in our DFT code, 2 runs (101 atoms): 894 to 2,221 s each on 32 vCPUs (Intel Xeon).", "LAK transmission in our DFT code, 2 runs (101 atoms): 980 to 1,112 s each on 32 vCPUs (AMD EPYC).", "r²SCAN relaxation of a bicrystal and its third vector, in our DFT code, 2 runs (52 atoms): 75 to 140 s each on 16 vCPUs (Intel Xeon, Intel Xeon 6975P-C)."]}